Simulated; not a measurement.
{"title": "As₄(g) → As₄*, on Ge(001)-2×1", "sort": "adsorption of a growth species", "process": "epitaxy on Ge from the vapour, or its doping, pretreatment or contamination", "equation": "As₄(g) → As₄*", "surface": "Ge(001)-2×1: rows of dimers, eight to a cell. It is clean. In the equation, * marks a group on the surface.", "molecules": ["tetraarsenic"], "series": [{"series": "adsorption of a growth species, as the reaction changes (crystal: Ge; face: (001)-2×1; cover: none)", "what_changes": "the reaction", "here": "As₄(g) → As₄*"}, {"series": "adsorption of a growth species, as the crystal changes (reaction: As₄(g) → As₄*; face: (001)-2×1; cover: none)", "what_changes": "the crystal", "here": "Ge"}], "method": {"slab": "The slab has 7 atomic layers, and was built at the bulk's r²SCAN+rVV10 lattice constants. Its lowest two layers are held, as is the underside's ending of H. The top's reconstruction and cover were chosen, and weren't tested against others. For this record DFT relaxed all but the 64 held atoms of the slab's 144 (Ge₁₁₂H₃₂), in a periodic cell of 16.00 by 16.00 Å at 90° (2.56 nm²) that is 25 Å high.", "dft": "Plane-wave PAW DFT in our DFT code, with a cutoff of 510 eV (around which the plane waves fade out), the single k-point (0.25, 0.25), Gaussian smearing of 0.02 eV and a dipole correction. Each gas is one molecule in a box, at the same cutoff. Structures were converged on r²SCAN+rVV10's own forces, to 0.03 eV/Å unless a doubt says otherwise, by our optimiser, in which a learned potential only chooses the next point. Each energy is then a single point with a search for lower electronic states, magnetic ones included. The values in HSE06-D3(BJ), rev-vdW-DF2 and RPBE are such single points on r²SCAN+rVV10's structures, and not those methods' own minima or saddles. RPBE has no dispersion term, so can put a state that dispersion binds, as it does a large adsorbed molecule, far too high.", "search": "Where a state's sites or forms were searched, that was done with the potential PET-MAD (PET-MAD-S 1.6, learned from r²SCAN without spin), with D3(BJ) added. DFT relaxed the lowest few, and its lowest is given, passing over any that were seen to have split or swapped atoms. A lower form may exist."}, "known_errors": ["This sort of step hasn't been checked against measurements. Where 17 of our saddles' energies from the gas were set against experiments, mostly for small molecules on silicon and metals, r²SCAN+rVV10 was off by 0.38 eV on average (70% of their mean size), and too low in 16. On the same structures the error was 0.30 eV (55%) in rev-vdW-DF2, 0.28 eV (51%) in RPBE.", "On our structures, mostly of non-metals, VASP's single points repeated 133 of r²SCAN+rVV10's barriers to 0.008 eV on average (1% of their mean size), and 159 reaction energies to 0.012 eV (1%). A finer k-mesh moved such values by under 0.01 eV on average (under 1%), and by 0.17 eV at most.", "Energies are electronic ones, extrapolated to no smearing, with no zero-point, thermal or entropy terms and no spin–orbit coupling. They hold for this slab and coverage, and the slab's size wasn't varied for this case."], "values": [{"quantity": "adsorption energy", "definition": "The energy with the molecule in the lowest place that was found, less that of the surface and the molecule apart, so it's negative where it binds. No path from the gas was calculated.", "eV": {"r²SCAN+rVV10": -1.4, "HSE06-D3(BJ)": -1.74, "rev-vdW-DF2": -1.22, "RPBE": -0.21}, "agreement": "The slab's 3 methods with dispersion agree on the sign, and span 0.52 eV, or 37% of r²SCAN+rVV10's value. RPBE, without dispersion, has the same sign as r²SCAN+rVV10."}], "states": {"about": "All of these are r²SCAN+rVV10's, unless a key names another method. An atom's number is its place in the cell, and a bonded neighbour is any atom within about 1.3 times the sum of the covalent radii, which at a saddle can be a mere contact. Bader's charges are left out where their basins were doubtful, and on a slab with covalent bonds between like atoms, where their signs can mislead. Löwdin's are on another scale, and are too positive by the electrons that their orbitals miss, as their mean shows. A slab's gap and edges are those of the whole thin slab at its k-points, surface states and underside included, so they aren't the material's own. Those points omit Γ, so they can overstate even the slab's gap, and serve only to compare states. Where a molecule has no bound empty level, its LUMO is a state of its box. The dipole is the whole cell's, and is positive where its positive end is on top.", "each": [{"state": "the surface", "formula": "Ge₁₁₂H₃₂", "forms_relaxed_by_dft": 2, "loewdin_charges_e": {"mean of all atoms": 0.03}, "gap_eV": {"r²SCAN+rVV10": 0.72, "HSE06-D3(BJ)": 1.07}, "band_edges_from_the_vacuum_eV": {"r²SCAN+rVV10": {"highest_filled": -5.14, "lowest_empty": -4.41}, "HSE06-D3(BJ)": {"highest_filled": -5.23, "lowest_empty": -4.15}}, "dipole_e_Å": -0.1}, {"state": "As₄ in the gas", "formula": "As₄", "bonded_neighbours_Å": {"As1": "As2 2.42, As4 2.42, As3 2.42", "As2": "As1 2.42, As3 2.42, As4 2.42"}, "loewdin_charges_e": {"As1": 0.07, "As2": 0.07, "mean of all atoms": 0.07}, "homo_lumo_gap_eV": {"r²SCAN+rVV10": 4.6, "HSE06-D3(BJ)": 5.15}}, {"state": "As₄ on the surface", "formula": "Ge₁₁₂As₄H₃₂", "forms_relaxed_by_dft": 3, "bonded_neighbours_Å": {"As145": "As146 2.45, As148 2.45, As147 3.04, Ge6 2.53", "As146": "As147 2.42, As148 2.44, As145 2.45"}, "loewdin_charges_e": {"As145": 0.06, "As146": 0.1, "mean of all atoms": 0.03}, "gap_eV": {"r²SCAN+rVV10": 0.55, "HSE06-D3(BJ)": 0.86}, "band_edges_from_the_vacuum_eV": {"r²SCAN+rVV10": {"highest_filled": -5.0, "lowest_empty": -4.45}, "HSE06-D3(BJ)": {"highest_filled": -5.08, "lowest_empty": -4.23}}, "dipole_e_Å": 0.01, "positions_Å": "Ge6 3.24 4.00 15.33; As145 3.63 4.02 17.83; As146 5.70 5.24 18.29; As147 6.24 4.00 16.28; As148 5.70 2.80 18.31"}]}, "run_times": ["relaxations with the learned potential PET-MAD and D3(BJ) (148 atoms): 504 s on 8 vCPUs (Intel Xeon).", "r²SCAN+rVV10 relaxation in our DFT code, with the learned potential PET-MAD choosing the steps, 5 runs (144 to 148 atoms): 106 to 686 s each on 16 vCPUs (AMD EPYC, Intel Xeon).", "r²SCAN+rVV10 single point in our DFT code, with a search for lower electronic states, 5 runs (144 to 148 atoms): 188 to 606 s each on 16 vCPUs (AMD EPYC, AMD EPYC 9755).", "rev-vdW-DF2 single point in our DFT code, with a search for lower electronic states, 2 runs (144 to 148 atoms): 129 to 467 s each on 16 vCPUs (AMD EPYC, Intel Xeon).", "RPBE single point in our DFT code, with a search for lower electronic states, 2 runs (144 to 148 atoms): 130 to 205 s each on 16 vCPUs (AMD EPYC).", "HSE06-D3(BJ) single point in our DFT code, with a search for lower electronic states (144 atoms): 38 s on one H200.", "r²SCAN+rVV10 relaxation of a molecule in our DFT code, with the learned potential PET-MAD choosing the steps (4 atoms): 13 s on 8 vCPUs (AMD EPYC).", "r²SCAN+rVV10 single point of a molecule in our DFT code, with a search for lower electronic states (4 atoms): 14 s on 8 vCPUs (AMD EPYC).", "rev-vdW-DF2 single point of a molecule in our DFT code, with a search for lower electronic states (4 atoms): 10 s on 8 vCPUs (AMD EPYC).", "RPBE single point of a molecule in our DFT code, with a search for lower electronic states (4 atoms): 6 s on 8 vCPUs (AMD EPYC).", "HSE06-D3(BJ) single point of a molecule in our DFT code, with a search for lower electronic states (4 atoms): 14 s on 8 vCPUs (AMD EPYC).", "ωB97M-V single point of a molecule in our DFT code, with a search for lower electronic states (4 atoms): 32 s on 8 vCPUs (AMD EPYC).", "HSE06-D3(BJ) single point in our DFT code, with a search for lower electronic states (148 atoms): 38 s on one H100."]}